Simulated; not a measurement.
{"formula": "CaLaMn2O6", "space_group": "Pmn2_1", "property": "magnetic moments under pressure", "method": {"name": "r²SCAN+U (U = 1.7 eV on Mn), from cells of slightly less and more volume with the shape and atoms relaxed, at 0 K", "program": "dft", "known_error": "In our tests of r²SCAN on three strongly magnetic metals, the net moment's fall with pressure was within 12% of the measured one in two of them, but three times too small in YFe₂, and in 29 crystals whose d ln m/d ln V was 1 or more, another meta-GGA found no magnetic order in half, and typically differed by a factor of two in the rest."}, "notes": ["The remaining notes are on the crystal's structure and ground state.", "r²SCAN+U can choose the wrong magnetic order, or give one to a crystal that really has none."], "caution": "The crystal's structure or ground state is in some doubt; see the notes after the results.", "structure": {"cell": {"a": 7.64, "b": 5.427, "c": 5.423}, "sites": [["Ca", "2a", 0, 0.216, 0], ["La", "2a", 0, 0.729, 0.4889], ["Mn", "4b", 0.2495, 0.2507, 0.4926], ["O", "2a", 0, 0.2586, 0.563], ["O", "2a", 0, 0.7632, 0.9339], ["O", "4b", 0.2131, 0.4682, 0.211], ["O", "4b", 0.2188, 0.9743, 0.2678]], "relaxed_in": "r²SCAN+U (U = 1.7 eV on Mn)", "starting_structure": "a calculated one from the Alexandria database"}, "values": {"log_moment_slope_with_log_volume": 0.46, "hydrostatic_bulk_modulus_GPa": 180}, "measured": ["Measured on La0.5Ca0.5MnO3 (alloy, orthorhombic perovskite, Pnma): bulk modulus 172 GPa (300 K, synchrotron powder XRD in diamond anvil cell)."], "ground_state": {"method": "r²SCAN+U", "program": "dft", "energy_above_hull_meV_per_atom": 0, "magnetic_order": "ferromagnetic"}, "notes_on_the_results": {"notes": ["With 2% less and more volume (steps of 0.02 in ln V), and the shape and atoms relaxed, in the same magnetic order, the pressure changes by +3.78 and −3.42 GPa, which is a bulk modulus of 180 GPa. Each 1% of volume changes a by 0.34%, b by 0.38% and c by 0.28%.", "The integral of the spin density's size, which is 0.78 μB per atom, changes by −0.88% when squeezed and by +0.96% when stretched, so d ln m/d ln V is 0.46. The net moment doesn't change.", "The remaining notes are on the crystal's structure and ground state.", "The crystal comes out as a metal with its U, which suits insulators: a U favours moments, and an order of charges or orbitals that would open a gap can be missed."]}, "run_times": {"this_property": ["r²SCAN+U relaxation in a fixed cell, 8 runs (20 atoms, 392 k-points, spin-polarised): from 33 s (2 steps) to 2.8 min (4 steps) on 16 vCPUs, summing to 12 min."]}}